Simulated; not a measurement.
{"formula": "BaAgMgF7", "space_group": "P2_1/c", "property": "relaxed structure and formation energy", "method": {"name": "r²SCAN", "program": "dft", "known_error": "On oxides and halides in our tests, it missed measured formation enthalpies by 0.07 eV per atom and volumes by 1% on average. Its competing phases and elements may have used any of our builds. Put on one zero, their energies agreed within 0.13 meV per atom in nine of ten, but about one magnetic run in fifty ended in another state."}, "notes": ["DFT took every step of the relaxation. No distortion of lower symmetry was looked for, except any that an order of spins or orbitals brings, so the crystal may be unstable against one.", "The hull is built from a list of measured and predicted phases of these elements, in the same method. Most of those were relaxed by a learned potential and then loosely by DFT, which in a few left the potential's cell as it was.", "In our tests the cohesive energies of 22 transition metals missed by 0.4 eV per atom on average, and a compound carries its elements' errors in proportion.", "A label such as F1 counts that element's sites, in the structure's order.", "The formation energy is relative to fcc Ag, bcc Ba, hcp Mg and F₂ molecules.", "Our list of phases has no other structure of this formula, so none was compared.", "The relaxed crystal is itself among the listed phases, one from the Materials Project.", "r²SCAN can choose the wrong magnetic order, or give one to a crystal that really has none."], "caution": "Some of these results are doubtful; see the notes after them.", "structure": {"cell": {"a": 5.609, "b": 10, "c": 9.74, "beta": 92.91}, "sites": [["Ag", "4e", 0.1937, 0.1107, 0.3167], ["Ba", "4e", 0.2677, 0.6779, 0.4973], ["Mg", "4e", 0.3084, 0.1074, 0.6921], ["F", "4e", 0.0214, 0.2119, 0.7529], ["F", "4e", 0.103, 0.0403, 0.1246], ["F", "4e", 0.1351, 0.5493, 0.1205], ["F", "4e", 0.2558, 0.2002, 0.5103], ["F", "4e", 0.3752, 0.561, 0.8778], ["F", "4e", 0.3979, 0.0374, 0.8687], ["F", "4e", 0.4872, 0.2198, 0.2524]], "relaxed_in": "r²SCAN", "before_relaxation": {"source": "a calculated one from the Materials Project", "space_group": "P2_1/c", "cell": {"a": 5.762, "b": 10.189, "c": 9.91, "beta": 93.13}, "sites": [["Ag", "4e", 0.1926, 0.1105, 0.315], ["Ba", "4e", 0.2721, 0.6762, 0.4979], ["Mg", "4e", 0.3072, 0.1057, 0.6919], ["F", "4e", 0.0225, 0.2118, 0.7493], ["F", "4e", 0.1011, 0.0401, 0.1221], ["F", "4e", 0.1369, 0.5516, 0.1221], ["F", "4e", 0.2602, 0.1973, 0.5093], ["F", "4e", 0.3761, 0.5609, 0.8753], ["F", "4e", 0.3945, 0.0387, 0.8692], ["F", "4e", 0.4838, 0.2207, 0.2498]]}}, "values": {"formation_energy_eV_per_atom": -2.888, "energy_above_hull_meV_per_atom": 31, "cohesive_energy_eV_per_atom": 4.17, "band_gap_eV": 1.33, "gap_is_direct": false, "least_direct_gap_eV": 1.35, "density_g_per_cm3": 4.9, "volume_Å3_per_atom": 13.64, "magnetic_order": "antiferromagnetic", "kind_of_order_is_decided_in_this_method": true, "net_moment_μB_per_formula_unit": 0.0, "dimensions_of_bonding": 3, "is_polar": false, "nearest_neighbours_Å": {"Mg–F": 1.9, "Ag–F": 2.04, "Ba–F": 2.61}, "neighbours": {"Ag": "6 F (1 at 2.04, 2 at 2.07 and 3 at 2.10 Å) [AgF₆ octahedron, angles 80 to 98°]", "Ba": "12 F at 2.61 to 3.18 Å [BaF₁₂ anticuboctahedron]", "Mg": "6 F at 1.90 to 2.07 Å [MgF₆ octahedron, angles 82 to 98°]", "F1, F4 and F7": "1 Mg at 2.01 to 2.07 Å, 1 Ag at 2.10 Å and 2 Ba at 2.88 to 3.18 Å", "F2": "1 Ag at 2.04 Å and 2 Ba at 2.70 and 2.72 Å", "F3 and F5": "1 Mg at 1.95 to 1.99 Å, 1 Ag at 2.07 Å and 1 Ba at 2.93 to 3.09 Å", "F6": "1 Mg at 1.90 Å and 2 Ba at 2.61 and 2.64 Å"}, "shortest_distances_of_other_pairs_Å": {"Ag–Mg": 3.15, "Ba–Mg": 3.76, "Ag–Ba": 3.86}, "lowest_mixture_of_other_formulas": [{"formula": "BaAg2F8", "space_group": "I-4", "share_of_atoms": 0.55, "formation_energy_eV_per_atom": -2.065, "structure_is_by_analogy": true}, {"formula": "Ba2Mg3F10", "space_group": "C2/m", "share_of_atoms": 0.281, "formation_energy_eV_per_atom": -3.988, "structure_is_from": "the Materials Project"}, {"formula": "Ba2Mg7F18", "space_group": "P-1", "share_of_atoms": 0.169, "formation_energy_eV_per_atom": -3.922, "structure_is_by_analogy": true}], "energy_above_that_mixture_meV_per_atom": 31}, "notes_on_the_results": {"notes": ["Through its 6 F, Ag shares a face with 1 Ba, edges with 2 Ba and 1 Mg, and corners with 3 Ba and 3 Mg. Through its 12 F, Ba shares faces with 1 Ag and 1 Mg, edges with 2 Ag, 4 Ba and 2 Mg, and corners with 3 Ag, 2 Ba and 3 Mg. Through its 6 F, Mg shares a face with 1 Ba, edges with 1 Ag and 2 Ba, and corners with 3 Ag and 3 Ba.", "Started from a learned potential's guess instead, DFT ends with 28 of the 40 atoms over 0.15 Å from the places that are given, by up to 0.33 Å for F, in a cell that is strained by up to 7%, and with other spins. That is 925 meV higher for all 40 atoms together, or 23 meV per atom.", "The band gap is indirect, from the zone-boundary point k = (0.5, 0, 0) to the zone-boundary point k = (0.5, 0.5, 0). The least direct gap lies at the zone-boundary point k = (0.5, 0, 0). Here k is in the reciprocal axes of the conventional cell.", "Without a U, the gap in r²SCAN of a compound with moments on an open d shell can be several times too narrow."]}, "run_times": {"relaxation_and_ground_state": ["The learned potential PET-MAD, first guess at the structure, which DFT may not use (40 atoms): 16 s on 4 vCPUs (AMD EPYC).", "r²SCAN single point, 23 runs: from 10 s (40 atoms, 12 k-points, spin-polarised, light settings) to 99 s (40 atoms, 84 k-points, spin-polarised) on 16 vCPUs (AMD EPYC), summing to 9.0 min.", "r²SCAN single point (40 atoms, 12 k-points, light settings): 22 s on 4 vCPUs (AMD EPYC).", "r²SCAN relaxation, 3 runs (40 atoms): from 25 s (45 k-points, 6 steps) to 27 s (20 k-points, spin-polarised, 4 steps) on 16 vCPUs (AMD EPYC), summing to 78 s.", "r²SCAN single point with band energies, 2 runs (40 atoms, 84 k-points, spin-polarised): 1.9 min (bands at 35 k-points) and 2.6 min (bands at 76 k-points) on 16 vCPUs (AMD EPYC).", "Together these used 4.0 vCPU-hours."]}}